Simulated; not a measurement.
{"title": "Electromigration: the electrons' wind on Si as it jumps into a vacancy of CaSi2", "method": "Plane-wave PAW DFT, at 570 eV with a Fermi–Dirac smearing of 0.1 eV and no spin–orbit coupling, in a cell of 96 sites at the cold lattice. r²SCAN relaxed this named jump's ends, from shaken starts, and its path, by a nudged elastic band of five images that also tried three routes to the side, and searched its start and top for lower electronic states. Other routes through the crystal weren't searched here. On a spline through that band, and with no further relaxation, 15 images gave self-consistent Hamiltonians on 4×4×4 k-points, which the program projected on s, p and d orbitals on 2×2×2. The highest energy is that of a parabola through the top three. The wind is from our own script, and not from that program. It sets each Hamiltonian into the infinite crystal, solves for the scattered waves at the Fermi level (broadened by 0.06 eV) to all orders, fills them as a current would with one relaxation time for all, and sums their work on the atom and its yielding neighbours. Between images it interpolates the Hamiltonians by a cubic, and takes more points of that wherever the force peaks. PBEsol, RPBE and LAK take the same path, scaled to each one's own volume of the crystal, and start from the same spin state. This is a jump in the bulk, whereas atoms in a thin line mostly move along its boundaries and faces. LAK's energies aren't given.", "our tests": "From cells of 64 sites to ones of 108 or 125, r²SCAN's K changed by 1 to 11% for the own atoms of Al, Cu and Mo, by 9 µΩ·cm (over half of a value near zero) for Rh's, and by 40% for Ni in NiAl. From about 100 sites to twice as many, it changed by 7% for that jump and by 4% for one of Al in CuAl2. Twice as many images changed it by 2% or less for Mn in Cu and Nb in Al3Nb, by 3 and 12 µΩ·cm (17% and nearly all, of values near zero) for Ir in IrAl and Rh in RhSi, and by 6 to 48% for Co in Cu, Rh, Ir, W and Co2Si, whose electronic state seems to switch on the way. A band of 11 images changed it by at most 5% in five crooked jumps, and twice the broadening raised Mo's by 11%. On unrelaxed jumps in PBEsol, a rough second route through the program's own linear response gave the force at the top within about 15% in Cu and Al and 35% in Mo. The single relaxation time is untested, and matters most where electrons and holes nearly cancel.", "lab check": "This method missed its lab check. Against 14 firmly measured effective charges times resistivities, nearly all in noble or simple metals, the main method had the wrong sign in 1 (sodium, whose cold cell distorted), and erred by a factor of 1.7 on average, with a wrong sign counted as tenfold. Against 14 less certain ones it had the wrong sign in 4, and the factor was 3.3. In transition metals its sign was wrong in 3 of 4. Most measurements include the direct force, and laboratories differ severalfold. We found none for Ru, Mo, Rh, Ir, W or a compound.", "host": {"formula": "CaSi2", "structure": "space group R-3m", "space group": "R-3m (166)", "a, b and c in r²SCAN, Å": [3.87, 3.87, 30.311]}, "jump": {"sites": "from the Si site 6c (number 2) to another", "length, Å": 3.87, "in units of a, b and c": [0.0, 1.0, 0.0], "its path, in r²SCAN": "With its copies this jump leads only within layers. The path bends 0.8 Å off the straight line. It passes through a well 0.3 eV deep, and so is really more than one hop."}, "result": {"about": "K is the current's work over the whole jump, divided by the jump's length, the charge e and the current density. It's negative where the atom is pushed along the electrons' flow, towards the anode, and K over the metal's resistivity is the wind's part of this jump's effective charge Z*. The field's direct force isn't in it. An element's measured Z* combines all the jumps that carry it through the crystal, and a solute's also has the flow of vacancies around it.", "the wind's coefficient K, in µΩ·cm, for a current along the jump": {"r²SCAN": -231, "PBEsol": -386, "RPBE": -204, "LAK": -161}, "K with the Fermi level 0.05 eV lower and higher, in r²SCAN": [-637, -104], "direction": "As calculated, with the current along the jump, the wind pushes it along the electrons' flow in each method, and their range is 92% of their mean. This record's doubts may reach the sign too.", "the size of its mean force at 10 MA/cm², in r²SCAN, eV/µm": 0.23, "the highest energy over the start, with no current, eV": {"r²SCAN": 1.43, "PBEsol": 1.2, "RPBE": 1.28}, "rates": {"about": "The common logarithm of (kT/h) exp(−E/kT), per second, for this jump once the vacancy is there, with the highest energy as E. The prefactor is assumed, so it may be a power of ten or two off. In our tests, larger cells changed such barriers by up to 7%, or by up to about 2.5 powers of ten at 105 °C.", "105 °C": {"r²SCAN": -6.2, "PBEsol": -3.1, "RPBE": -4.2}, "400 °C": {"r²SCAN": 2.4, "PBEsol": 4.2, "RPBE": 3.6}}}, "along the path, in r²SCAN": {"the atom's progress along the jump at each image, Å": [-0.01, 0.18, 0.41, 0.7, 1.03, 1.35, 1.65, 1.93, 2.2, 2.49, 2.81, 3.13, 3.42, 3.66, 3.88], "energy at each image, eV": [0.0, 0.1, 0.39, 0.88, 1.33, 1.42, 1.25, 1.13, 1.24, 1.42, 1.36, 0.95, 0.45, 0.12, 0.0], "K in each stretch between images, µΩ·cm": [3, -52, -306, -595, 56, 151, -577, -688, -239, -18, -457, -270, -45, -3], "its nearest atoms in r²SCAN, Å": {"at the start": ["1 Si at 2.39", "1 Si at 2.41", "1 Si at 2.44"], "at the top": ["1 Si at 2.33", "1 Si at 2.40"]}, "the whole defect's resistivity, µΩ·cm per at.%": {"by our script, with Ziman's formula, along the jump": {"at the start": 22.2, "at the middle image": 55.5}, "at the start, as a mean over directions": {"by that formula": 34.6, "by the program's own solver, in r²SCAN": 54.3}}}, "doubts": ["Some of these results are doubtful; see the notes after them."], "series": ["The electrons' wind on the host atoms in conductors for wiring"], "structures, in r²SCAN": {"crystal": {"primitive vectors, Å": [[-1.9348, 3.3512, 0.0], [1.9348, 3.3512, 0.0], [0.0, 2.2341, -10.1035]], "atoms, Å": ["Ca 0 6.7024 -2.4266", "Ca 0 2.2341 -7.677", "Si 0 4.4683 -0.4047", "Si 0 4.4683 -9.6988", "Si 0 2.2341 -4.5754", "Si 0 6.7024 -5.5281"], "supercell, in primitive vectors": [[1, 1, 1], [-1, 3, -1], [-3, 1, 1]]}, "the jump's two sites, Å": [[0.0, 2.2341, -4.5754], [-1.9348, 5.5854, -4.5754]], "the atom and its nearest at the start, from its first site": ["Si -0.012 -0.022 -0.01", "Si -1.932 1.056 -0.927", "Si 0.019 -2.245 -0.944", "Si 1.926 1.12 -0.945", "Ca -1.933 1.04 2.11", "Ca -0.013 -0.012 -3.075", "Ca 0.008 -2.24 2.14", "Ca 1.934 1.116 2.125", "Si -1.934 -3.349 -0.004", "Si -3.856 -0.018 -0.009", "Si 1.934 -3.352 0.005", "Si 3.869 0.001 -0.006", "Si 1.945 3.369 -0.008", "Si -3.886 -2.244 -0.945", "Si 3.867 -2.236 -0.951", "Si 0.057 4.501 -0.93", "Si -0.013 2.243 4.125", "Si 1.938 -1.114 4.161", "Si -1.934 -1.138 4.173", "Ca -1.935 3.351 -2.838"], "the atom and its nearest at the top, from its first site": ["Si -0.83 2.527 -0.006", "Si -1.958 0.74 -0.979", "Si 0.196 4.45 -1.012", "Ca -2.021 1.055 2.177", "Ca 0.082 4.418 2.122", "Si 2.147 3.461 -0.058", "Si 1.922 1.27 -0.947", "Ca -1.899 3.268 -2.908", "Ca 1.892 1.231 2.06", "Si -3.826 4.45 -0.912", "Ca 0.038 0.009 -2.993", "Si -3.946 -0.046 0.031", "Ca -3.86 4.461 2.118", "Si -0.023 6.659 0.012", "Si -0.02 2.209 4.2", "Ca 2.034 3.382 -3.122", "Si -0.056 -2.156 -0.92", "Si -5.766 3.358 -0.006", "Ca -3.897 -0.042 -3.088", "Si 0.025 2.229 -5.074", "Si -3.884 6.678 -0.002"]}, "notes_on_the_results": {"doubts": ["Our script's resistivity of the defect at rest is 36% below that of the program's own solver, so either may be off in this cell.", "This crystal has few carriers, and our tests were in good metals, so K may be far off."]}, "run_times": ["r²SCAN relaxation of the perfect crystal (6 atoms): 43 s on 8 vCPUs (AMD EPYC).", "r²SCAN relaxations and nudged elastic band in the DFT code (95 atoms): 2,427 s on 16 vCPUs (AMD EPYC).", "r²SCAN single points along a jump, with their models in local orbitals, in the DFT code (95 atoms): 5,309 s on 16 vCPUs (AMD EPYC).", "PBEsol stresses of the perfect crystal, for its volume, in the DFT code (6 atoms): 75 s on 8 vCPUs (AMD EPYC).", "PBEsol single points along a jump, with their models in local orbitals, in the DFT code (95 atoms): 5,877 s on 16 vCPUs (AMD EPYC).", "RPBE stresses of the perfect crystal, for its volume, in the DFT code (6 atoms): 72 s on 8 vCPUs (AMD EPYC).", "RPBE single points along a jump, with their models in local orbitals, in the DFT code (95 atoms): 16,142 s on 16 vCPUs (Intel Xeon Platinum 8259CL).", "LAK stresses of the perfect crystal, for its volume, in the DFT code (6 atoms): 51 s on 8 vCPUs (AMD EPYC).", "LAK single points along a jump, with their models in local orbitals, in the DFT code (95 atoms): 5,722 s on 16 vCPUs (AMD EPYC 9R45).", "r²SCAN residual resistivity in the DFT code (95 atoms): 266 s on 16 vCPUs (AMD EPYC)."]}